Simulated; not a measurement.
{"formula": "MgRh3Ga2", "space_group": "P4/mmm", "property": "electric field gradients and quadrupole couplings", "method": {"name": "r²SCAN", "program": "dft", "known_error": "In our tests on 74 crystals, 83 quadrupole couplings of various elements lay typically 10% from the measured ones, and within 25% four times in five, though small ones can be far off."}, "notes": ["The gradients are for atoms at rest. Vzz is the tensor's principal value of largest size. A coupling is the size of eQVzz/h, for the isotope's tabulated quadrupole moment Q (Stone, IAEA, INDC(NDS)-0833, 2021). A site's number counts its element's sites in the structure's order."], "caution": "Some of these results are doubtful; see the notes after them.", "values": {"sites": {"Mg": {"Vzz_1e21_V_per_m2": 0.44, "asymmetry": 0.0, "isotope": "25Mg", "quadrupole_coupling_size_MHz": 2.11, "highest_NQR_line_MHz": 0.633}, "Rh1": {"Vzz_1e21_V_per_m2": -2.85, "asymmetry": 0.0}, "Rh2": {"Vzz_1e21_V_per_m2": null}, "Ga": {"Vzz_1e21_V_per_m2": -0.77, "asymmetry": 0.0, "Vzz_axis": "along c", "isotope": "69Ga", "quadrupole_coupling_size_MHz": 3.19, "highest_NQR_line_MHz": 1.59}}}, "structure": {"cell": {"a": 3.025, "c": 9.097}, "sites": [["Mg", "1a", 0, 0, 0], ["Rh", "1d", 0.5, 0.5, 0.5], ["Rh", "2h", 0.5, 0.5, 0.1803], ["Ga", "2g", 0, 0, 0.3322]], "relaxed_in": "r²SCAN", "starting_structure": "a calculated one from the Open Quantum Materials Database"}, "ground_state": {"method": "r²SCAN", "program": "dft", "energy_above_hull_meV_per_atom": 37, "magnetic_order": "none"}, "notes_on_the_results": {"notes": ["In 10²¹ V/m², Vzz comes out as +0.41 (asymmetry 0.00) at Rh2. That isn't given as a value, since it changes much with the k-points.", "By Löwdin's projections, Ga's p orbital along the axis of Vzz holds 0.80 electrons, and the two across it 0.72 each on average. These counts move charge from anions to cations, so they compare only between sites with like neighbours, and to about 0.03 electron. In our tests an imbalance of under 0.2 electron followed the gradient poorly.", "At Mg and Rh1, a coarser mesh of k-points may change the gradient by up to a quarter, or by 0.04 × 10²¹ V/m² where it is small.", "The remaining notes are on the crystal's structure and ground state.", "The crystal lies 37 meV per atom above another structure of this formula, one built by analogy with a form of TmRh₃Ga₂, in space group P-3m1."]}, "run_times": {"this_property": ["r²SCAN single point with electric field gradients (6 atoms, 4,704 k-points): 10 s on 16 vCPUs (AMD EPYC).", "r²SCAN single point with electric field gradients (6 atoms, 2,250 k-points): 26 s on 4 vCPUs (Intel Xeon).", "r²SCAN single point (6 atoms, 1,024 k-points): 21 s on 4 vCPUs (Intel Xeon).", "Together these used 5.8 vCPU-minutes."]}}